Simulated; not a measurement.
{"series": "Zn(acac)* (acac is acetylacetonate, C5H7O2), on the clean faces of conductors", "what_changes": "the face", "about": "These values are gathered from the members' own records, and the series may have further members that aren't given here. A pair of members is compared in the methods that have both. The methods disagree on it if two put it in opposite orders, each by more than any stated margin, and it's otherwise too close to tell if one is within that margin. Signs are counted likewise. A percentage is null where the mean size is within the margin. Agreement between methods doesn't show that they're right.", "quantities": [{"quantity": "the energy of Zn(solid) + 5 CH4(g) + 2 H2O(g) → Zn(acac)* + 8.5 H2(g), in eV", "methods_and_checks": ["Plane-wave PAW DFT. rev-vdW-DF2 made the structures and vibrations, from starts that learned potentials proposed, and r²SCAN+rVV10, optB88-vdW and RPBE are single points on those structures. optB88-vdW is close kin to rev-vdW-DF2, so their agreement shows little, and RPBE has no dispersion, so it binds large fragments too weakly. A star marks what is adsorbed. Each fragment is alone in its cell on a clean face, where a film that grows is crowded and rough. Energies are electronic, with no zero-point energy unless they say so. Against 9 binding energies of H, O and small molecules on Ru, Rh and Ir, derived from measurements, the mean absolute error was 0.33 eV (29% of the mean size) in rev-vdW-DF2, 0.49 (43%) in r²SCAN+rVV10, 0.33 (29%) in optB88-vdW and 0.29 (25%) in RPBE. In rev-vdW-DF2, all of them were too strong. RPBE's error is mostly that of NH₃ and two alkanes, which it binds too weakly or not at all. In rev-vdW-DF2, 7 differences between them of over 0.2 eV (0.61 on average) were 25% off, and 100% had the right sign. So rev-vdW-DF2 missed our pass mark (0.2 eV and 25%, with differences under 50% off and 85% right in sign). Trends between faces are barely tested. No measured case had a halogen, a precursor or a large ligand, or was on Mo or a compound. In all 26 whole reactions that were checked against tabulated enthalpies (of metal halides, carbonyls and RuO₄), all four methods put the way from the gaseous precursor to the film too far uphill, by a mean 1.6 to 1.9 eV a molecule (47% to 57% of the mean size). Their spread doesn't show this error, and how it's shared among the steps is unknown."], "members": [{"member": "Co(0001)", "note": "In DFT 1 of its 5 starts didn't stay whole, and the lowest of those became Zn* + acac*, so this minimum may be a high and short-lived one, whose energy is no guide to how strongly the face binds it.", "rev-vdW-DF2": 3.89, "r²SCAN+rVV10": 4.4, "optB88-vdW": 3.64, "RPBE": 5.55}, {"member": "Cu(111)", "rev-vdW-DF2": 4.22, "r²SCAN+rVV10": 4.65, "optB88-vdW": 3.96, "RPBE": 5.75}, {"member": "Ir(111)", "rev-vdW-DF2": 3.35, "r²SCAN+rVV10": 3.62, "optB88-vdW": 3.23, "RPBE": 5.86}, {"member": "Ni(111)", "rev-vdW-DF2": 3.77, "r²SCAN+rVV10": 4.26, "optB88-vdW": 3.51, "RPBE": 5.45}, {"member": "Pt(111)", "rev-vdW-DF2": 3.19, "r²SCAN+rVV10": 3.44, "optB88-vdW": 2.96, "RPBE": 5.43}, {"member": "Rh(111)", "rev-vdW-DF2": 3.5, "r²SCAN+rVV10": 3.83, "optB88-vdW": 3.33, "RPBE": 6.02}, {"member": "Ru(0001)", "rev-vdW-DF2": 3.33, "r²SCAN+rVV10": 3.56, "optB88-vdW": 3.33, "RPBE": 6.28}], "agreement": {"margin": 0.05, "all methods but RPBE": {"on_each_member's_sign": {"agree": 7, "disagree": 0}, "on_each_pair's_order": {"agree": 19, "disagree": 1, "too_close_to_tell": 1}}, "all methods": {"on_each_member's_sign": {"agree": 7, "disagree": 0}, "on_each_pair's_order": {"agree": 9, "disagree": 11, "too_close_to_tell": 1}}, "r²SCAN+rVV10 against rev-vdW-DF2": {"on_each_member's_sign": {"agree": 7, "disagree": 0}, "on_each_pair's_order": {"agree": 20, "disagree": 0, "too_close_to_tell": 1}, "mean_difference": 0.359, "mean_absolute_difference_as_percent_of_the_mean_size": 9.9, "mean_absolute_difference_in_changes_between_members_as_percent_of_their_mean_size": 32.0}, "optB88-vdW against rev-vdW-DF2": {"on_each_member's_sign": {"agree": 7, "disagree": 0}, "on_each_pair's_order": {"agree": 19, "disagree": 0, "too_close_to_tell": 2}, "mean_difference": -0.184, "mean_absolute_difference_as_percent_of_the_mean_size": 5.1, "mean_absolute_difference_in_changes_between_members_as_percent_of_their_mean_size": 24.6}, "RPBE against rev-vdW-DF2": {"on_each_member's_sign": {"agree": 7, "disagree": 0}, "on_each_pair's_order": {"agree": 9, "disagree": 10, "too_close_to_tell": 2}, "mean_difference": 2.16, "mean_absolute_difference_as_percent_of_the_mean_size": 59.8, "mean_absolute_difference_in_changes_between_members_as_percent_of_their_mean_size": 147.1}}}]}